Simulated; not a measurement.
{"formula": "La4SnSb2", "space_group": "I-42d", "property": "optical response and colour of a metal", "method": {"name": "r²SCAN+rVV10", "program": "dft", "known_error": "In our tests on 21 metals, its reflectance near 633 nm missed the measured one by 4 percentage points in the median, but by 19 to 28 in copper, TiN and AuAl₂, and in an earlier test by 38 in VN."}, "notes": ["The spectrum is that of independent particles, without local fields or spin–orbit coupling. The free electrons' damping isn't calculated, but taken as 0.1 eV. The transitions between bands are smeared by 0.1 eV, and their lifetimes, which would smooth peaks and dips, are left out.", "A reflectance is a flat surface's at normal incidence, and the colour is that of its mirror reflection in daylight. They and ε are means over polarisations. The film is free-standing and has that mean ε, and the sunlight is AM1.5G. The sphere is far smaller than the wavelength, and a value for a range is a mean over photon energy. The dip is the lowest clear local minimum from 390 to 750 nm, and its place is only rough.", "r²SCAN+rVV10 misplaces the f levels of La, so the transitions from or to them are unreliable.", "The lowest plasmon is taken as the first energy at which ε₁ rises through zero with an ε₂ under 2, or under 5 if that zero is sharp. The strongest peak of energy loss can lie far higher. Over 8 eV ε₁ often grazes zero, so the plasmon can be many eV wide, and another zero could have counted. Its energy hasn't been tested against measurement."], "structure": {"cell": {"a": 9.708, "c": 9.724}, "sites": [["La", "16e", 0.0695, 0.1789, 0.3039], ["Sn", "4a", 0, 0, 0], ["Sb", "8d", 0.3751, 0.25, 0.125]], "relaxed_in": "r²SCAN+rVV10", "starting_structure": "a calculated one from the Materials Project"}, "values": {"unscreened_plasma_energy_of_free_electrons_eV": 1.87, "polarisation_of_plasmon_and_onset": "none, as they are those of the mean ε", "lowest_plasmon_eV": 13.13, "interband_onset_eV": null, "reflectance_percent": {"450 nm": 42, "550 nm": 37, "633 nm": 33, "650 nm": 33}, "permittivity_at_633_nm": {"ε1": 5.9, "ε2": 8.4}, "dip_in_reflectance": {"wavelength_nm": 650, "reflectance_percent": 33}, "interband_ε2": {"0.5 eV": 27, "0.75 eV": 8.8, "1 eV": 18, "1.25 eV": 20, "1.5 eV": 15, "2 eV": 8.6, "3 eV": 11, "5 eV": 8.9}, "colour_CIELAB": {"L*": 67, "a*": -2, "b*": -6, "C*": 6}, "sunlight_absorbed_by_an_opaque_piece_percent": 57, "daylight_through_a_10_nm_film_percent": 39, "width_of_hyperbolic_range_eV": 0.0, "absorption_of_a_small_sphere_in_water_um2_per_um3": {"400 to 700 nm": 14, "700 to 1350 nm": 7.8}, "mean_interband_ε2_from_800_to_2500_nm": 16}, "ground_state": {"method": "r²SCAN+rVV10", "program": "dft", "energy_above_hull_meV_per_atom": 1, "magnetic_order": "none"}, "notes_on_the_results": {"notes": ["The mean ε₁ first rises through zero at 0.74 eV, but with an ε₂ of 9.6 that is too damped to count as a plasmon. The lowest zero that is sharp, or has little loss, is the plasmon at 13.13 eV.", "Up to 8 eV, the mean ε₂ of the transitions between bands has local peaks of 20 at 1.2 eV and 14 at 2.7 eV. It is already over 1 at 0.3 eV, the lowest energy that is looked at, so no onset is given. A clear window, in which it stays under 1 just above the plasmon, is looked for only where the plasmon lies under 5 eV.", "Between 0.5 and 5 eV, a small sphere of it in water absorbs with its most prominent peak at 0.72 eV, where its cross-section for each volume is 7.8 μm² per μm³ and ε is −2.1 + 9.3i for the polarisation that absorbs most. By 5 eV that cross-section has risen further, to 56. The sphere's plasmon needs ε₁ near −3.5 and a small ε₂.", "From 3.88 eV to 4.08 eV, ε₁ is negative for one polarisation and positive for another, and that is the widest of several such stretches. But to count as hyperbolic it has to be larger in size than ε₂ in both, and no such range is 0.05 eV wide. Within that stretch it comes nearest at 4.03 eV, where ε is −0.52 + 9.8i across c and 0.70 + 12i along c."]}, "run_times": {"this_property": ["r²SCAN+rVV10 single point with independent-particle optics (14 atoms, 5×5×5 k-mesh, 309 bands, k·p interpolation between the k-points): 4.0 min on 4 vCPUs (AMD EPYC)."]}}